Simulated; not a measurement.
{"film": "amorphous In–Ga oxide (In:Ga = 3:1)", "defect": "an oxygen vacancy", "method": "Plane-wave PAW DFT in VASP 6.6.1, with the potentials In_d, Ga_d_GW, Zn, O and H, at 450 eV, in a periodic amorphous cell of about 72 metal atoms, made self-consistent at the one k-point (¼, ¼, ¼). Each run begins with a rough one in PBEsol, which in a charged cell gives a BRMIX warning, as it starts from neutral atoms. Every run is a single point at a structure that r²SCAN relaxed in our DFT code, in a cell that a learned potential had quenched. A defect's structure is a minimum from a search about one site. It needn't be the lowest there, nor its charge the stable one. The cell has one defect for about 100 O, and a uniform background cancels any charge. Its O are matched to the perfect film's by the least movement, which also names any vacant site, and a distance from the defect is from the nearest of that site and its H. r²SCAN and LAK are meta-GGAs, and HSE06 is a screened hybrid. A quadrupole coupling, as NMR sees it, is C_Q = eQV_zz/h, where V_zz is the largest principal value in size of the electric field gradient at the nucleus, with the atoms at rest and no spin. η is that tensor's asymmetry, from 0 to 1, and near 1 the sign of C_Q means little. Q is 2.85783 for ²H, −25.58 for ¹⁷O, 772 for ¹¹⁵In, 107 for ⁷¹Ga and 122 for ⁶⁷Zn, in mb (Pyykkö, Mol. Phys. 116, 1328, 2018), the last good to 8%. The cores are frozen, so their polarisation is left out. The atoms described are any H, any hydroxyl's O, the nearest metal to any H on metal and, where electrons are trapped, the nearby metal or pair of metals whose spheres gain most s electrons in r²SCAN. Beside an H, those must also match the metals that hold the electrons in our DFT code. If that leaves no O or no metal, the most changed one is added, which is that within 4 Å whose 1s level the defect moves most, up or down. In, Ga and Zn count as bonded to O within 2.65, 2.35 and 2.5 Å, and to H within 2.45, 2.2 and 2.25, and H to O within 1.3.", "film's_making": "The film is modelled by 8 cubic, periodic and stoichiometric cells of 180 atoms, with no surface and no hydrogen of their own. A learned potential cooled each from a melt, at 10 K/ps from 1,900 to 700 K, at no pressure. r²SCAN relaxed the cells to zero pressure, though a cube keeps a shear stress of about 1 GPa, and aged them: it put a vacancy (neutral, and +2) or a proton at each O, or a hydride beside each metal atom, relaxed, undid that and relaxed again, and kept any form that was over 0.04 eV lower with no O–O or metal–metal bond. A wider search can still find lower ones. A sputtered or ALD film isn't made so, and its structure may differ.", "known_errors": "Against PySCF's r²SCAN with all electrons in 11 small molecules, the gradients at In, Ga and Zn were on average 10 to 12% too small with the usual potentials, and 2 to 4% with semicore ones, which free the next s and p shells. With either they were about 4% too small at O, and 3% too large at H. In four cells of amorphous InGaZnO₄, semicore potentials raised In's by 10%, Ga's by 9% and Zn's by 4%. No value here is corrected for that. In five defects' cells with the usual potentials, a cutoff of 600 eV or four k-points moved an element's in r²SCAN by under 1% on average. No larger cell was tried, and no second code has repeated a film.", "lab_check": "Against seven measured couplings of Zn, Ga and O in crystalline oxides and hydroxides, r²SCAN's median miss was 20%, which misses our bar of 15%, LAK's 20% and HSE06's 18%. r²SCAN's were 20 to 26% too small at three Ga, 43% at the one Zn, and up to 17% too large at three O. With semicore potentials, which we tried afterwards, its median miss was 18%. We found none at In or H, or in a film.", "series": "Quadrupole couplings: oxygen vacancies in amorphous In–Ga oxide (In:Ga = 3:1)", "cell": {"name": "cell 8, site 112", "atoms_with_no_defect": "In54 Ga18 O108", "side_Å": 13.25, "film's_density_g/cm³": 6.51}, "charge": "+2", "metals_about_the_vacant_site_in_the_perfect_film": "In3Ga", "atoms_within_4_Å_of_the_defect_or_described_below,_by_their_numbers_in_this_cell,_xyz_in_Å": "the vacant site: 0.00 0.00 0.00; In 48: 0.28 2.03 -0.54; O 136: -1.29 1.52 0.81; In 49: -1.27 -0.49 1.73; O 172: 1.92 -1.32 -0.24; O 126: -1.21 -2.00 0.23; O 95: 2.01 1.49 0.33; In 32: 0.25 -2.23 -1.22; O 114: 0.78 -0.51 2.43; Ga 61: 2.26 -0.27 1.28; O 168: -0.50 1.68 -2.38; O 140: -0.47 -1.37 -2.94; O 147: -3.31 -0.50 1.22; In 47: -3.37 1.28 -0.07; O 106: -3.23 -0.13 -1.60; In 15: -1.85 0.23 -3.12; O 117: 2.30 -0.25 -3.09; O 77: -1.36 0.62 3.58; In 39: -0.96 2.62 2.78; O 115: -1.37 -2.30 2.91", "about_this_form": ["A wider search in r²SCAN has since found a lower form at this site and charge."], "nuclei": [{"nucleus": "¹⁷O of atom 136", "is": "the most changed O within 4 Å", "neighbours_(and_how_many_O_each_metal_has)": "In at 2.14 Å (4 O), In at 2.21 Å (6 O), In at 2.27 Å (5 O), In at 2.27 Å (6 O)", "from_the_defect_Å": 2.16, "in_the_perfect_film": "Ga at 2.10 Å (5 O), In at 2.20 Å (5 O), In at 2.21 Å (5 O), In at 2.21 Å (6 O)", "moved_from_there_Å": 0.76, "in_the_perfect_film_in_r²SCAN": {"C_Q_MHz": -1.7, "η": 0.47}, "C_Q_MHz": {"r²SCAN": 1.12, "LAK": 1.14, "HSE06": 1.13}, "η": {"r²SCAN": 0.68, "LAK": 0.58, "HSE06": 0.74}}, {"nucleus": "¹¹⁵In of atom 48", "is": "the most changed metal within 4 Å", "neighbours": "O at 2.00, 2.04, 2.10 and 2.14 Å; nearest metal Ga at 3.25 Å", "from_the_defect_Å": 2.12, "in_the_perfect_film": "O at 2.04, 2.05, 2.12, 2.16 and 2.21 Å; nearest metal Ga at 3.04 Å", "moved_from_there_Å": 0.17, "in_the_perfect_film_in_r²SCAN": {"C_Q_MHz": -188, "η": 0.94}, "C_Q_MHz": {"r²SCAN": -311, "LAK": -306, "HSE06": -332}, "η": {"r²SCAN": 0.49, "LAK": 0.49, "HSE06": 0.48}}], "other_atoms_within_4_Å": {"columns": "the atom (and its neighbours), its distance from the defect in Å, C_Q in MHz in the perfect film in r²SCAN, the same here in r²SCAN, LAK and HSE06, and η here in r²SCAN", "rows": ["In 49 (6 O) 2.20 144 152 150 161 0.44", "O 172 (In3Ga) 2.34 -2.98 3.57 3.33 3.71 0.77", "O 126 (In4) 2.35 3.08 -1.19 -1.10 -1.28 0.55", "O 95 (In2Ga) 2.52 4.35 5.96 5.49 6.22 0.57", "In 32 (6 O, was 7 O) 2.56 -136 179 176 187 0.91", "O 114 (InGa2, was In2Ga2) 2.60 -4.12 5.00 4.70 5.23 0.87", "Ga 61 (5 O) 2.61 14.1 -17.6 -17.9 -18.2 0.54", "O 168 (In3) 2.96 5.19 5.81 5.39 6.05 0.60", "O 140 (In3Ga) 3.28 2.44 2.28 2.05 2.44 0.64", "O 147 (In4) 3.56 2.67 2.47 2.37 2.56 0.26", "In 47 (5 O) 3.60 216 232 230 243 0.29", "O 106 (In2Ga) 3.60 4.40 3.83 3.61 4.01 0.45", "In 15 (6 O) 3.64 144 136 135 143 0.59", "O 117 (In2Ga) 3.86 5.07 5.18 4.78 5.43 0.69", "O 77 (In2Ga2, was In2Ga) 3.87 3.49 2.64 2.54 2.76 0.57", "In 39 (6 O) 3.94 174 -233 -232 -248 0.54", "O 115 (In3, was In3Ga) 3.95 2.85 3.89 3.67 4.11 0.56"]}, "run_times": ["r²SCAN ground state, with core levels and field gradients, in VASP, 2 runs (179 to 180 atoms): 496 to 668 s each on 16 vCPUs (AMD EPYC).", "LAK ground state, with core levels and field gradients, in VASP (179 atoms): 745 s on 16 vCPUs (Intel Xeon).", "HSE06 ground state, with core levels and field gradients, in VASP (179 atoms): 2,088 s on 16 vCPUs (Intel Xeon)."]}